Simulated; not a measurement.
{"formula": "Fe2RhIr", "space_group": "P4/mmm", "property": "optical response and colour of a metal", "method": {"name": "r²SCAN", "program": "dft", "known_error": "In our tests on 21 metals, its reflectance near 633 nm missed the measured one by 4 percentage points in the median, but by 19 to 28 in copper, TiN and AuAl₂, and in an earlier test by 38 in VN."}, "notes": ["The spectrum is that of independent particles, without local fields or spin–orbit coupling. The free electrons' damping isn't calculated, but taken as 0.1 eV. The transitions between bands are smeared by 0.1 eV, and their lifetimes, which would smooth peaks and dips, are left out.", "A reflectance is a flat surface's at normal incidence, and the colour is that of its mirror reflection in daylight. They and ε are means over polarisations. The film is free-standing and has that mean ε, and the sunlight is AM1.5G. The sphere is far smaller than the wavelength, and a value for a range is a mean over photon energy. The dip is the lowest clear local minimum from 390 to 750 nm, and its place is only rough.", "These are the figures of the magnetic order that is given, and can change much with that order. The plasma energy and colour can be far off if the moments are false.", "The lowest plasmon is taken as the first energy at which ε₁ rises through zero with an ε₂ under 2, or under 5 if that zero is sharp. The strongest peak of energy loss can lie far higher. Over 8 eV ε₁ often grazes zero, so the plasmon can be many eV wide, and another zero could have counted. Its energy hasn't been tested against measurement.", "The remaining notes are on the crystal's structure and ground state.", "r²SCAN puts the magnetic metals Cr, Fe and Co too low in energy beside many of their compounds, so one that has been made can seem unstable, most of all where that element is among its competing phases.", "r²SCAN can give a metal moments that are too large, or that the real one lacks, and can choose the wrong order."], "caution": "The crystal's structure or ground state is in some doubt; see the notes after the results.", "values": {"unscreened_plasma_energy_of_free_electrons_eV": 2.06, "polarisation_of_plasmon_and_onset": "none, as they are those of the mean ε", "lowest_plasmon_eV": 19.49, "interband_onset_eV": null, "reflectance_percent": {"450 nm": 64, "550 nm": 68, "633 nm": 67, "650 nm": 66}, "permittivity_at_633_nm": {"ε1": 9.7, "ε2": 55}, "dip_in_reflectance": {"wavelength_nm": 740, "reflectance_percent": 59}, "interband_ε2": {"0.5 eV": 43, "0.75 eV": 45, "1 eV": 54, "1.25 eV": 52, "1.5 eV": 43, "2 eV": 54, "3 eV": 27, "5 eV": 6.4}, "colour_CIELAB": {"L*": 86, "a*": -3, "b*": 2, "C*": 3}, "sunlight_absorbed_by_an_opaque_piece_percent": 35, "daylight_through_a_10_nm_film_percent": 8, "width_of_hyperbolic_range_eV": 0.0, "absorption_of_a_small_sphere_in_water_um2_per_um3": {"400 to 700 nm": 7.2, "700 to 1350 nm": 2.5}, "mean_interband_ε2_from_800_to_2500_nm": 48}, "structure": {"cell": {"a": 4.22, "c": 2.985}, "sites": [["Fe", "2e", 0, 0.5, 0.5], ["Rh", "1a", 0, 0, 0], ["Ir", "1c", 0.5, 0.5, 0]], "relaxed_in": "r²SCAN", "starting_structure": "a calculated one from the Alexandria database"}, "ground_state": {"method": "r²SCAN", "program": "dft", "energy_above_hull_meV_per_atom": 6, "magnetic_order": "antiferromagnetic"}, "notes_on_the_results": {"notes": ["The free electrons' plasma energy is 2.06 eV (2.0 across c and 2.1 along c). The mean ε₁ first rises through zero at 0.19 eV, but with an ε₂ of 104 that is too damped to count as a plasmon. The lowest zero that is sharp, or has little loss, is the plasmon at 19.49 eV.", "Up to 8 eV, the mean ε₂ of the transitions between bands has local peaks of 56 at 1.1 eV and 55 at 2.0 eV. It is already over 1 at 0.3 eV, the lowest energy that is looked at, so no onset is given. A clear window, in which it stays under 1 just above the plasmon, is looked for only where the plasmon lies under 5 eV.", "Between 0.5 and 5 eV, a small sphere of it in water absorbs with its most prominent peak at 1.64 eV, where its cross-section for each volume is 3.7 μm² per μm³ and ε is 15 + 35i for the polarisation that absorbs most. By 5 eV that cross-section has risen further, to 80. The sphere's plasmon needs ε₁ near −3.5 and a small ε₂.", "From 2.09 eV to 2.20 eV, ε₁ is negative for one polarisation and positive for another. But to count as hyperbolic it has to be larger in size than ε₂ in both, and no such range is 0.05 eV wide. Within that stretch it comes nearest at 2.14 eV, where ε is −2.2 + 50i across c and 1.9 + 48i along c.", "The remaining notes are on the crystal's structure and ground state.", "The crystal's relaxation moved far from the starting structure.", "The crystal's relaxation began in space group Cmmm with 4 atoms in the primitive cell, and ended within 0.03 Å of the higher symmetry of space group P4/mmm."]}, "run_times": {"this_property": ["r²SCAN single point with independent-particle optics (8 atoms, 810 k-points, 74 empty bands, k·p interpolation between the k-points, spin-polarised): 20 min on 16 vCPUs (AMD EPYC)."]}}